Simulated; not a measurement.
{"series": "Ions by the loss of F from BF₃₋ₙ(NH2)ₙ, in the gas", "what_changes": "the number of F ligands that NH2 replaces, n", "about": "These values are gathered from the members' own records, and the series may have further members that aren't given here. A pair of members is compared in the methods that have both. The methods disagree on it if two put it in opposite orders, each by more than any stated margin, and it's otherwise too close to tell if one is within that margin. Signs are counted likewise. A percentage is null where the mean size is within the margin. Agreement between methods doesn't show that they're right.", "quantities": [{"quantity": "the threshold at 0 K of dissociative attachment, with the electron on what is lost, in eV", "methods_and_checks": ["A threshold is the least energy that an electron has to bring for the parts at rest, with no barrier or resonance calculated, and a negative one means that the step gives out energy. Single points in PySCF, in a triple-zeta basis with diffuse functions (quadruple zeta for CCSD(T)), on ωB97X-D3(BJ) structures, with a shared spin–orbit shift and, unless the value is vertical, zero-point energy. A member may never have been made. Each ion has the lowest form that any start reached. Other isomers weren't searched for, and may lie lower. Thresholds of attachment aren't checked against measurements."], "members": [{"member": "e⁻ + BF3 → BF2 + F⁻", "ωB97M-V": 4.0, "PBE0-D3(BJ)": 3.89, "r²SCAN-D4": 3.84, "B2GP-PLYP-D3(BJ)": 3.89, "CCSD(T)": 3.98}, {"member": "e⁻ + BF2(NH2) → BF(NH2) + F⁻", "ωB97M-V": 4.01, "PBE0-D3(BJ)": 3.88, "r²SCAN-D4": 3.83, "B2GP-PLYP-D3(BJ)": 3.89, "CCSD(T)": 3.97}, {"member": "e⁻ + BF(NH2)2 → B(NH2)2 + F⁻", "ωB97M-V": 3.94, "PBE0-D3(BJ)": 3.79, "r²SCAN-D4": 3.74, "B2GP-PLYP-D3(BJ)": 3.81, "CCSD(T)": 3.88}], "agreement": {"margin": 0.05, "all methods": {"on_each_member's_sign": {"agree": 3, "disagree": 0}, "on_each_pair's_order": {"agree": 2, "disagree": 0, "too_close_to_tell": 1}}, "PBE0-D3(BJ) against ωB97M-V": {"on_each_member's_sign": {"agree": 3, "disagree": 0}, "on_each_pair's_order": {"agree": 2, "disagree": 0, "too_close_to_tell": 1}, "mean_difference": -0.13, "mean_absolute_difference_as_percent_of_the_mean_size": 3.3, "mean_absolute_difference_in_changes_between_members_as_percent_of_their_mean_size": null}, "r²SCAN-D4 against ωB97M-V": {"on_each_member's_sign": {"agree": 3, "disagree": 0}, "on_each_pair's_order": {"agree": 2, "disagree": 0, "too_close_to_tell": 1}, "mean_difference": -0.18, "mean_absolute_difference_as_percent_of_the_mean_size": 4.5, "mean_absolute_difference_in_changes_between_members_as_percent_of_their_mean_size": null}, "B2GP-PLYP-D3(BJ) against ωB97M-V": {"on_each_member's_sign": {"agree": 3, "disagree": 0}, "on_each_pair's_order": {"agree": 2, "disagree": 0, "too_close_to_tell": 1}, "mean_difference": -0.12, "mean_absolute_difference_as_percent_of_the_mean_size": 3.0, "mean_absolute_difference_in_changes_between_members_as_percent_of_their_mean_size": null}, "CCSD(T) against ωB97M-V": {"on_each_member's_sign": {"agree": 3, "disagree": 0}, "on_each_pair's_order": {"agree": 2, "disagree": 0, "too_close_to_tell": 1}, "mean_difference": -0.04, "mean_absolute_difference_as_percent_of_the_mean_size": 1.0, "mean_absolute_difference_in_changes_between_members_as_percent_of_their_mean_size": null}}}, {"quantity": "the threshold at 0 K of dissociative ionisation, in eV", "methods_and_checks": ["A threshold is the least energy that an electron has to bring for the parts at rest, with no barrier or resonance calculated, and a negative one means that the step gives out energy. Single points in PySCF, in a triple-zeta basis with diffuse functions (quadruple zeta for CCSD(T)), on ωB97X-D3(BJ) structures, with a shared spin–orbit shift and, unless the value is vertical, zero-point energy. A member may never have been made. Each ion has the lowest form that any start reached. Other isomers weren't searched for, and may lie lower. The check that follows covers only the members that are marked as within it. On 16 measured thresholds of dissociative ionisation (of halomethanes, three hydrides and three carbonyls), ωB97M-V is off by a mean of 0.25 eV (2.1%), which passes the limit of 3% that was set beforehand, as do its trends."], "members": [{"member": "e⁻ + BF2(NH2) → BF(NH2)⁺ + F + 2 e⁻", "ωB97M-V": 14.39, "PBE0-D3(BJ)": 14.39, "r²SCAN-D4": 14.46, "B2GP-PLYP-D3(BJ)": 14.42, "CCSD(T)": 14.51}, {"member": "e⁻ + BF(NH2)2 → B(NH2)2⁺ + F + 2 e⁻", "ωB97M-V": 12.92, "PBE0-D3(BJ)": 12.9, "r²SCAN-D4": 12.98, "B2GP-PLYP-D3(BJ)": 12.94, "CCSD(T)": 13.05}], "agreement": {"margin": 0.05, "all methods": {"on_each_member's_sign": {"agree": 2, "disagree": 0}, "on_each_pair's_order": {"agree": 1, "disagree": 0}}, "PBE0-D3(BJ) against ωB97M-V": {"on_each_member's_sign": {"agree": 2, "disagree": 0}, "on_each_pair's_order": {"agree": 1, "disagree": 0}, "mean_difference": -0.01, "mean_absolute_difference_as_percent_of_the_mean_size": 0.1, "mean_absolute_difference_in_changes_between_members_as_percent_of_their_mean_size": 1.4}, "r²SCAN-D4 against ωB97M-V": {"on_each_member's_sign": {"agree": 2, "disagree": 0}, "on_each_pair's_order": {"agree": 1, "disagree": 0}, "mean_difference": 0.065, "mean_absolute_difference_as_percent_of_the_mean_size": 0.5, "mean_absolute_difference_in_changes_between_members_as_percent_of_their_mean_size": 0.7}, "B2GP-PLYP-D3(BJ) against ωB97M-V": {"on_each_member's_sign": {"agree": 2, "disagree": 0}, "on_each_pair's_order": {"agree": 1, "disagree": 0}, "mean_difference": 0.025, "mean_absolute_difference_as_percent_of_the_mean_size": 0.2, "mean_absolute_difference_in_changes_between_members_as_percent_of_their_mean_size": 0.7}, "CCSD(T) against ωB97M-V": {"on_each_member's_sign": {"agree": 2, "disagree": 0}, "on_each_pair's_order": {"agree": 1, "disagree": 0}, "mean_difference": 0.125, "mean_absolute_difference_as_percent_of_the_mean_size": 0.9, "mean_absolute_difference_in_changes_between_members_as_percent_of_their_mean_size": 0.7}}}, {"quantity": "the threshold at 0 K of dissociative attachment, with the electron on what remains, in eV", "methods_and_checks": ["A threshold is the least energy that an electron has to bring for the parts at rest, with no barrier or resonance calculated, and a negative one means that the step gives out energy. Single points in PySCF, in a triple-zeta basis with diffuse functions (quadruple zeta for CCSD(T)), on ωB97X-D3(BJ) structures, with a shared spin–orbit shift and, unless the value is vertical, zero-point energy. A member may never have been made. Each ion has the lowest form that any start reached. Other isomers weren't searched for, and may lie lower. Thresholds of attachment aren't checked against measurements."], "members": [{"member": "e⁻ + BF2(NH2) → BF(NH2)⁻ + F", "ωB97M-V": 6.86, "PBE0-D3(BJ)": 6.84, "r²SCAN-D4": 6.91, "B2GP-PLYP-D3(BJ)": 6.92, "CCSD(T)": 6.84}, {"member": "e⁻ + BF(NH2)2 → B(NH2)2⁻ + F", "ωB97M-V": 7.22, "PBE0-D3(BJ)": 7.11, "r²SCAN-D4": 7.15, "B2GP-PLYP-D3(BJ)": 7.19, "CCSD(T)": 7.07}], "agreement": {"margin": 0.05, "all methods": {"on_each_member's_sign": {"agree": 2, "disagree": 0}, "on_each_pair's_order": {"agree": 1, "disagree": 0}}, "PBE0-D3(BJ) against ωB97M-V": {"on_each_member's_sign": {"agree": 2, "disagree": 0}, "on_each_pair's_order": {"agree": 1, "disagree": 0}, "mean_difference": -0.065, "mean_absolute_difference_as_percent_of_the_mean_size": 0.9, "mean_absolute_difference_in_changes_between_members_as_percent_of_their_mean_size": 25.0}, "r²SCAN-D4 against ωB97M-V": {"on_each_member's_sign": {"agree": 2, "disagree": 0}, "on_each_pair's_order": {"agree": 1, "disagree": 0}, "mean_difference": -0.01, "mean_absolute_difference_as_percent_of_the_mean_size": 0.9, "mean_absolute_difference_in_changes_between_members_as_percent_of_their_mean_size": 33.3}, "B2GP-PLYP-D3(BJ) against ωB97M-V": {"on_each_member's_sign": {"agree": 2, "disagree": 0}, "on_each_pair's_order": {"agree": 1, "disagree": 0}, "mean_difference": 0.015, "mean_absolute_difference_as_percent_of_the_mean_size": 0.6, "mean_absolute_difference_in_changes_between_members_as_percent_of_their_mean_size": 25.0}, "CCSD(T) against ωB97M-V": {"on_each_member's_sign": {"agree": 2, "disagree": 0}, "on_each_pair's_order": {"agree": 1, "disagree": 0}, "mean_difference": -0.085, "mean_absolute_difference_as_percent_of_the_mean_size": 1.2, "mean_absolute_difference_in_changes_between_members_as_percent_of_their_mean_size": 36.1}}}]}